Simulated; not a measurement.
{"formula": "ZnSe", "space_group": "F-43m", "property": "the formation energy and the cohesive energy", "method": {"name": "the RPA on formation and cohesion, starting from the crystal as relaxed in r²SCAN", "program": "VASP 6.6.1", "as_run": ["VASP calculated the energy by the RPA, with exact exchange, on r²SCAN's orbitals, for the structure that r²SCAN relaxed, and moved no atom."], "by_quantity": ["formation energy, cohesive energy: RPA"], "in_general": "Exact exchange plus correlation in the random-phase approximation (RPA), on r²SCAN's orbitals, for the relaxed crystal, its elements and most free atoms, without vibrations. It takes metals and magnets. In our tests it missed 41 measured formation enthalpies by 0.05 eV per atom on average, and r²SCAN by 0.07. Twelve light insulators' cohesive energies were 0.1 to 0.4 eV per atom below the measurements in Goldzak et al. (2022). VASP gives the exchange and correlation energies. In a second check, our DFT code repeats them for the crystal and most elements, but no free atom. Our own scripts combine and extrapolate runs with several cutoffs, k-meshes, boxes and frozen cores.", "caveats": ["The error is judged from the changes with the k-mesh and from tests against a second program. The cohesive energy's error also has an allowance for the free atoms, which is largest, and partly a guess, for an open d shell. Both errors leave out the RPA's own error.", "The RPA's orbitals, r²SCAN's and not PBEsol's, were chosen here partly because they matched measured energies and volumes slightly better, in tests that may have included this crystal."]}, "notes": ["VASP calculated the energy by the RPA, with exact exchange, on r²SCAN's orbitals, for the structure that r²SCAN relaxed, and moved no atom.", "The error is judged from the changes with the k-mesh and from tests against a second program. The cohesive energy's error also has an allowance for the free atoms, which is largest, and partly a guess, for an open d shell. Both errors leave out the RPA's own error. Between two forms of one formula the elements cancel, which usually leaves an error of 0.01 to 0.025 eV per atom. The calculations went as far as 125 k-points for ZnSe."], "values": {"formation_energy_by_the_RPA_in_eV_per_atom": -0.91, "cohesive_energy_by_the_RPA_in_eV_per_atom": 2.65}, "structure": {"cell": {"a": 5.666}, "sites": [["Zn", "4a", 0, 0, 0], ["Se", "4c", 0.25, 0.25, 0.25]], "relaxed_in": "r²SCAN", "starting_structure": "a measured one from the Crystallography Open Database"}, "notes_on_the_results": {"notes": ["Formation energy by the RPA: −0.91 ± 0.03 eV per atom, from hcp Zn (space group P6_3/mmc) and trigonal Se (space group P3_121), whose energies were found beforehand. Solid Zn and Se are as r²SCAN+rVV10 relaxed them.", "r²SCAN itself gives a formation energy of −0.851 eV per atom.", "Cohesive energy by the RPA: 2.65 ± 0.07 eV per atom, from free atoms, without zero-point motion. For comparison, it gives 1.11 for hcp Zn and 2.37 for trigonal Se, in eV per atom.", "r²SCAN itself gives a cohesive energy of 2.85 eV per atom. On the same structure as the RPA, exact exchange alone gives 1.6 eV per atom."], "on_the_method": {"uncertainty_of_the_calculation": {"formation energy": "0.03 eV per atom", "cohesive energy": "0.07 eV per atom"}}}, "run_times": {"this_calculation": ["Choice of k-meshes: 1 s on 4 vCPUs (AMD EPYC).", "VASP, r²SCAN ground state, 5 runs (2 atoms): from 17 s (3×3×3 k-mesh) to 39 s (4×4×4 k-mesh) on 16 vCPUs, summing to 2.0 min.", "VASP, RPA@r²SCAN total energy with its ground state (2 atoms, 32 k-points, 540 eV cutoff, all bands, 360 eV response cutoff): 5.3 min on 16 vCPUs (AMD EPYC).", "VASP, EXX@r²SCAN energy with its ground state, 2 runs (2 atoms, 3×3×3 k-mesh): 17 to 20 s each on 16 vCPUs (AMD EPYC).", "VASP, RPA@r²SCAN total energy at reduced cutoffs with its ground state, 3 runs (2 atoms, 400 eV cutoff, bands to 220 eV, 150 eV response cutoff): from 46 s (32 k-points) to 2.4 min (5×5×5 k-mesh) on 16 vCPUs, summing to 4.2 min.", "Together these used 3.2 vCPU-hours."]}}